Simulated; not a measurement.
{"formula": "LaNiO2(O2)", "space_group": "P-1", "property": "refractive index and optical absorption", "method": {"name": "r²SCAN+U by independent particles, moved to HSE06's gap, without excitons, local fields, phonons or spin–orbit coupling", "program": "dft", "known_error": "We have no test on magnets, and in our tests on 54 other crystals with direct gaps over 1.2 eV, it missed the refractive index measured below the gap by 3% on average."}, "notes": ["In a magnet one shift for all transitions is crude, and those within an ion's own shell, which colour many such crystals, are missing. r²SCAN+U misplaces the f levels of La, so the transitions from or to them are unreliable.", "Local fields, which are strong in an O–O pair, would lower the index most along its bond, and can halve the birefringence.", "The onsets share the error of HSE06's gap. In our tests on 44 magnetic insulators of 3d metals, HSE06 missed the measured gap, mostly an edge of absorption, by 0.7 eV on average, and was usually too wide.", "The remaining notes are on the crystal's structure and ground state.", "In our tests on oxides, the gap in r²SCAN with a U missed measured ones by 0.5 eV on average, and was about as often too wide as too narrow.", "r²SCAN+U can choose the wrong magnetic order, or give one to a crystal that really has none."], "structure": {"cell": {"a": 3.977, "b": 4.021, "c": 5.732, "alpha": 72.42, "beta": 74.47, "gamma": 63.64}, "sites": [["La", "1a", 0, 0, 0], ["Ni", "1h", 0.5, 0.5, 0.5], ["O", "2i", 0.0032, 0.1676, 0.5211], ["O", "2i", 0.382, 0.3886, 0.8322]], "relaxed_in": "r²SCAN+U (U = 2.4 eV on Ni)", "starting_structure": "a calculated one from the Alexandria database"}, "values": {"refractive_index_at_long_wavelengths": 2.22, "electronic_permittivity": 4.91, "refractive_index_at_589_nm": 2.38, "refractive_index_at_589_nm_by_polarisation": {"at 27° from b": 2.04, "nearly perpendicular to the ab plane": 2.48, "at 52° from a": 2.59}, "birefringence_at_long_wavelengths": 0.372, "birefringence_at_589_nm": 0.551, "abbe_number": null, "onset_of_direct_absorption_at_1_per_μm_eV": 2.71, "onset_above_band_gap_eV": 0.28, "onset_of_direct_absorption_at_10_per_μm_eV": 3.02, "direct_absorption_at_589_nm_per_μm": 0, "efficiency_of_an_ideal_solar_cell_0.5_μm_thick_by_direct_absorption_percent": 7.5}, "ground_state": {"method": "r²SCAN+U", "program": "dft", "energy_above_hull_meV_per_atom": 169, "magnetic_order": "antiferromagnetic"}, "notes_on_the_results": {"notes": ["Every transition is moved up by 1.25 eV, which makes the least direct gap 2.68 eV, as in HSE06. The band gap in HSE06 is 2.44 eV, and without phonons nothing is absorbed between the two.", "The transition across r²SCAN+U's least direct gap is forbidden or nearly so: its Kane energy 2|p|²/m is under 0.01 eV. No transition at that point up to 3.0 eV higher has a mean Kane energy of 1 eV.", "Some polarisation reaches 1 per μm at 2.70 eV, and at 2.84 eV all of them do, a spread of 0.14 eV. The first polarisation lies at 31° from c and the last at 24° from b, 80° apart.", "Up to 10 eV, the mean ε₂, smoothed, has peaks of 4.3 at 3.1 eV, 4.7 at 4.6 eV and 2.3 at 6.4 eV.", "The mean index rises by 0.2065 from 656 to 486 nm, for an Abbe number of 6.7, which doesn't count, since the crystal absorbs at or near those wavelengths.", "Sunlight (AM1.5G) offers 7.0 mA/cm² above the band gap of 2.44 eV, of which a film 500 nm thick on a mirror, with no reflection at its front, absorbs 3.9 by direct transitions. With only the radiative loss of a perfect absorber with that gap, a film's efficiency would be 7.5%."]}, "run_times": {"this_property": ["HSE06 single point with band energies (12 atoms, 60 k-points, bands at 6 k-points, spin-polarised): 51 s on 16 vCPUs (AMD EPYC).", "r²SCAN+U single point with independent-particle optics, 2 runs (12 atoms, 270 k-points, spin-polarised): 48 s (1 k-point for the optics, 50 empty bands) and 10 min (69 empty bands) on 16 vCPUs.", "Together these used 3.2 vCPU-hours."]}}